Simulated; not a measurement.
{"formula": "SrCaPdGa", "space_group": "Amm2", "property": "plasma frequency and Fermi velocity", "method": {"name": "r²SCAN", "program": "The DFT code and BoltzTraP2 26.3.1", "known_error": "In our tests on 28 metals, its plasma frequencies missed the measured ones by 13% in the median and were mostly too high, most of all in the magnets Fe and FeSn, at 1.7 and 2.6 times the measured."}, "notes": ["BoltzTraP2 interpolated the bands from 335 irreducible k-points. The sums over the Fermi surface are at 300 K, without spin–orbit coupling. The plasma frequency is Drude's, unscreened. All electrons are taken to have one mean free path λ, which isn't calculated. Correlations that make electrons heavier are left out."], "structure": {"cell": {"a": 4.397, "b": 4.407, "c": 11.43}, "sites": [["Sr", "2a", 0, 0, 0], ["Ca", "2b", 0.5, 0, 0.2813], ["Pd", "2b", 0.5, 0, 0.5992], ["Ga", "2a", 0, 0, 0.7081]], "relaxed_in": "r²SCAN", "starting_structure": "a calculated one from the Alexandria database"}, "values": {"plasma_frequency_eV": 4.12, "rms_fermi_velocity_1e5_m_per_s": 5.62, "resistivity_times_mean_free_path_1e-16_ohm_m2": 17.6, "lowest_plasma_frequency_eV": 2.46, "highest_plasma_frequency_eV": 5.31, "resistivity_times_mean_free_path_along_best_axis_1e-16_ohm_m2": 11.2, "resistivity_times_mean_free_path_along_worst_axis_1e-16_ohm_m2": 43.1}, "ground_state": {"method": "r²SCAN", "program": "dft", "energy_above_hull_meV_per_atom": 46, "magnetic_order": "none"}, "notes_on_the_results": {"notes": ["The plasma frequency is 5.31 eV along a, 4.10 along b and 2.46 along c, with a root mean square of 4.12. On their own k-mesh, these sums have 0.57 states per eV and atom at the Fermi level.", "The resistivity times λ is 11.2 × 10⁻¹⁶ Ω m² along a, 17.1 along b and 43.1 along c, with a harmonic mean of 17.6."]}, "run_times": {"this_property": ["r²SCAN single point with band energies, 3 runs (4 atoms, 400 k-points): from 21 s (bands at 132 k-points) to 25 s (bands at 320 k-points) on 4 vCPUs (AMD EPYC), summing to 69 s.", "BoltzTraP2, band interpolation and Boltzmann transport, 2 runs (4 atoms): 5 s (3 bands, 132 irreducible k-points) and 6 s (4 bands, 335 irreducible k-points) on 4 vCPUs (AMD EPYC).", "Together these used 5.3 vCPU-minutes."]}}